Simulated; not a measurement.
{"material": "amorphous Hf₆₁Si₃₉ oxide", "nominal_atomic_percent": {"Hf": 20.33, "O": 66.67, "Si": 13.0}, "how_its_cells_were_made": "The learned potential PET-MAD-S 1.6 cooled 6 melts of about 100 atoms (starting temperature 4200 to 4500 K) at 92 to 99 K/ps, with its pressure corrected to DFT's, to 45% of their starting temperature, and then to 300 K in a few ps. VASP, in r²SCAN+rVV10 without spin, then relaxed each glass's atoms and volume at 0 K. Springs kept the hot anions from pairing. So fast a quench leaves more disorder than a real glass has, and the composition may really crystallise or unmix.", "cell": "Number 5 of 6. One cell's values scatter about the glass's.", "atoms_in_the_cell": {"Hf": 20, "O": 66, "Si": 13}, "structure": {"method": "A learned potential's quench, last relaxed in r²SCAN+rVV10 by our DFT code.", "cubic_cell_side_angstrom": 10.936, "positions_angstrom": {"Hf": [[1.35, 9.64, 6.42], [9.39, 1.81, 2.43], [10.65, 4.04, 8.17], [9.31, 4.38, 0.35], [6.95, 3.67, 3.44], [4.37, 5.39, 1.45], [5.25, 3.07, 8.91], [8.9, 7.31, 8.5], [8.74, 1.43, 10.07], [7.45, 9.42, 4.48], [3.25, 5.19, 6.66], [7.33, 10.37, 7.92], [0.13, 9.17, 3.17], [4.96, 0.85, 3.34], [7.18, 9.88, 0.89], [7.7, 2.07, 6.13], [1.47, 6.63, 1.3], [0.31, 6.3, 6.02], [0.55, 9.95, 10.36], [4.1, 2.22, 6.04]], "O": [[8.21, 1.25, 8.0], [5.33, 10.39, 7.75], [2.3, 10.87, 10.72], [0.52, 4.21, 9.95], [10.5, 6.23, 7.87], [3.74, 8.23, 9.56], [9.81, 8.66, 10.17], [7.99, 6.02, 7.23], [5.91, 2.31, 7.16], [2.04, 2.5, 0.54], [0.26, 9.94, 1.41], [9.0, 3.48, 9.46], [6.37, 10.27, 2.98], [0.27, 8.28, 5.49], [5.73, 8.78, 5.81], [5.82, 4.94, 9.01], [3.02, 1.42, 3.64], [9.56, 6.29, 10.57], [8.37, 2.03, 4.19], [8.12, 8.21, 1.17], [7.24, 4.24, 5.34], [5.71, 2.25, 4.56], [8.61, 3.78, 2.28], [7.38, 5.01, 0.21], [2.82, 5.62, 2.79], [6.26, 2.14, 2.16], [2.58, 0.94, 6.75], [1.16, 4.63, 6.72], [7.21, 7.22, 9.5], [3.46, 7.44, 1.19], [3.25, 9.11, 6.41], [4.33, 7.54, 3.94], [5.33, 9.28, 0.49], [1.37, 9.06, 8.46], [9.11, 3.59, 6.76], [10.54, 7.46, 1.75], [8.51, 8.88, 7.43], [4.83, 3.69, 0.45], [5.66, 4.99, 2.85], [0.34, 1.46, 2.83], [7.45, 0.01, 5.85], [4.33, 1.16, 1.13], [1.29, 10.48, 4.32], [1.39, 7.61, 10.46], [9.88, 2.44, 0.58], [2.4, 6.61, 7.99], [3.73, 3.53, 7.71], [4.64, 0.12, 5.24], [3.51, 3.83, 5.21], [5.34, 6.6, 0.07], [2.25, 6.41, 5.22], [2.62, 5.1, 0.28], [0.93, 2.09, 5.23], [4.95, 6.19, 6.09], [1.72, 7.8, 3.09], [8.36, 0.55, 1.24], [0.43, 4.75, 1.39], [9.21, 9.59, 3.7], [7.55, 10.47, 9.93], [9.63, 5.62, 5.15], [3.9, 1.81, 9.68], [6.53, 2.05, 10.41], [10.36, 0.41, 9.74], [6.98, 7.41, 4.36], [0.1, 0.15, 6.79], [0.64, 2.37, 7.98]], "Si": [[4.64, 9.89, 6.39], [1.43, 3.97, 0.31], [9.49, 7.67, 0.49], [2.25, 7.78, 9.05], [3.03, 1.31, 10.92], [5.52, 7.29, 5.07], [2.86, 6.88, 3.82], [1.03, 1.47, 6.74], [6.55, 5.88, 10.08], [5.54, 2.27, 0.72], [1.44, 1.17, 3.97], [8.46, 4.99, 6.1], [4.45, 8.04, 0.05]]}}, "density": {"method": "The volume that VASP's r²SCAN+rVV10 gave after the learned potential's quench.", "known_error": "It was 4% from the measured density (root mean square) in 45 oxide glasses and dense films.", "g_per_cm3": 6.34}, "thermal_conductivity": {"method": "Calculated by the harmonic theory of Allen and Feldman, in r²SCAN+rVV10 without spin, by our plane-wave PAW DFT code. That relaxed the cell's atoms again at its volume, to 0.003 eV/Å, and found its force constants by perturbation theory, at 500 eV and Γ. They were interpolated to 4×4×4 wavevectors, with the long-ranged forces of the Born charges. A mode's diffusivity sums its couplings to the others by the heat flux, and we gave that sum's delta function a Gaussian's standard deviation of 1.3 meV, which is four spacings of the lower half of the modes. The modes have Bose–Einstein statistics, and the structure is frozen at every temperature. Anharmonicity, the long free paths of sound waves, any electrons' heat and a film's interfaces are left out.", "known_error": "It usually reads low, and it failed its check on films. For about 55 bulk oxide glasses at room temperature, it gave a median 0.8 of the measured value, and 0.65 to 1.1 for eight in ten. About a quarter of those were measured as diffusivities, which we multiplied by our own heat capacities. For 19 oxide and nitride films the median was 0.8 too, but that range was 0.5 to 1.6, and it predicted the changes between one laboratory's films no better than assuming none. In–Zn and In–Ga–Zn oxides read 0.45 to 0.75, and no oxide of Hf or Zr could be checked. Other temperatures are nearly unchecked, and the cold values can be much lower still, as Si₃N₄'s was at 100 K.", "at_300_k_w_per_m_k": 0.599, "along_x_y_and_z_at_300_k_w_per_m_k": [0.599, 0.571, 0.627], "by_temperature_w_per_m_k": {"100 K": 0.32, "150 K": 0.423, "200 K": 0.498, "250 K": 0.555, "300 K": 0.599, "400 K": 0.659, "500 K": 0.696, "600 K": 0.719}}, "dielectric_response": {"method": "Perturbation theory in r²SCAN+rVV10 by our DFT code, on a shifted 2×2×2 mesh, with the ions' part from the harmonic modes at Γ. One soft mode can dominate that part in a cell.", "known_error": "These weren't themselves checked against measurements. In 356 oxide cells both constants were a median 2% above those of a method in VASP, whose static constant erred by about 25% against measured oxides. That one was 1.6 to 1.8 times too high for five of nine films with much La or Zr, and only 0.4 to 0.6 of the four highest measured constants, those of Nb₂O₅, SrTa₂O₆, LaLuO₃ and a bismuth borate.", "electronic_dielectric_constant": 3.36, "static_dielectric_constant": 10.7, "mean_born_charges_e": {"Hf": 4.68, "O": -2.1, "Si": 3.46}}, "run_times": ["r²SCAN+rVV10 relaxation, perturbation theory with a field and Allen–Feldman sums in our DFT code (99 atoms): 689 s on 16 vCPUs (AMD EPYC)."]}